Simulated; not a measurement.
{"formula": "CeO2", "space_group": "Fm-3m", "property": "the electronic permittivity and Born charges in a chosen functional, on the same structure", "method": {"name": "the electrons' response, starting from the crystal as relaxed in r²SCAN", "program": "our DFT code", "settings": {"functional": "hse06"}, "run_in": "HSE06", "as_run": ["Our DFT code calculated the response to a field by perturbation theory in HSE06, on the structure from r²SCAN."], "by_quantity": ["birefringence: HSE06, on the structure from r²SCAN, of the electrons alone, at long wavelengths; in size", "electronic permittivity: HSE06, on the structure from r²SCAN", "refractive index: HSE06, on the structure from r²SCAN, of the electrons alone, at long wavelengths"], "in_general": "Perturbation theory in the chosen functional, with no U, gives the electrons' response to a uniform field, with local fields and exchange and correlation. The structure and magnetic order stay the ground state's, so a difference between functionals is the electrons' alone. Against about 20 crystals' measurements, the mean permittivity in PBEsol was typically 10% high, in r²SCAN 4% high and in HSE06 2% off, more at narrow gaps. Our DFT code, or in a repeat VASP, gives the permittivity and the Born charges, and our own scripts impose the crystal's symmetry and the charges' sum rule, and take square roots for the indices."}, "notes": ["Our DFT code calculated the response to a field by perturbation theory in HSE06, on the structure from r²SCAN."], "values": {"electronic_permittivity_in_HSE06": 5.73, "refractive_index_in_HSE06": 2.393, "birefringence_in_HSE06": 0}, "structure": {"cell": {"a": 5.438}, "sites": [["Ce", "4a", 0, 0, 0], ["O", "8c", 0.25, 0.25, 0.25]], "relaxed_in": "r²SCAN", "starting_structure": "a measured one from the Crystallography Open Database"}, "notes_on_the_results": {"notes": ["Electronic permittivity ε∞, with the ions held: 5.73. Well below the gap and above the vibrations, the mean gives a refractive index of 2.393.", "Born charges in e, as means over directions: Ce +5.68, O −2.84."]}, "run_times": {"this_calculation": ["Our DFT code, HSE06 single point (3 atoms, 5×5×5 k-mesh): 5 s on 16 vCPUs (Intel Xeon).", "Our DFT code, HSE06 DFPT permittivity and Born charges with their ground state (3 atoms, 5×5×5 k-mesh): 8 s on 16 vCPUs (Intel Xeon).", "Together these used 3.5 vCPU-minutes."]}}